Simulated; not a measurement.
{"formula": "AuSn", "space_group": "Pnma", "property": "plasma frequency and Fermi velocity", "method": {"name": "r²SCAN", "program": "The DFT code and BoltzTraP2 26.3.1", "known_error": "In our tests on 28 metals, its plasma frequencies missed the measured ones by 13% in the median and were mostly too high, most of all in the magnets Fe and FeSn, at 1.7 and 2.6 times the measured."}, "notes": ["BoltzTraP2 interpolated the bands from 3552 irreducible k-points. The sums over the Fermi surface are at 300 K, without spin–orbit coupling. The plasma frequency is Drude's, unscreened. All electrons are taken to have one mean free path λ, which isn't calculated. Correlations that make electrons heavier are left out."], "values": {"plasma_frequency_eV": 7.72, "rms_fermi_velocity_1e5_m_per_s": 11.0, "resistivity_times_mean_free_path_1e-16_ohm_m2": 9.65, "lowest_plasma_frequency_eV": 7.63, "highest_plasma_frequency_eV": 7.87, "resistivity_times_mean_free_path_along_best_axis_1e-16_ohm_m2": 9.5, "resistivity_times_mean_free_path_along_worst_axis_1e-16_ohm_m2": 9.82}, "structure": {"cell": {"a": 8.609, "b": 3.639, "c": 5.614}, "sites": [["Au", "4c", 0.0908, 0.25, 0.1654], ["Sn", "4c", 0.1516, 0.25, 0.6585]], "relaxed_in": "r²SCAN", "starting_structure": "a calculated one from the Alexandria database"}, "ground_state": {"method": "r²SCAN", "program": "dft", "energy_above_hull_meV_per_atom": 32, "magnetic_order": "none"}, "notes_on_the_results": {"notes": ["The plasma frequency is 7.87 eV along b, 7.67 along a and 7.63 along c, with a root mean square of 7.72.", "The resistivity times λ is 9.50 × 10⁻¹⁶ Ω m² along b, 9.65 along a and 9.82 along c, with a harmonic mean of 9.65.", "The remaining notes are on the crystal's structure and ground state.", "The crystal lies 32 meV per atom above another structure of this formula, a measured one (COD 1510301) in space group P6_3/mmc."]}, "run_times": {"this_property": ["r²SCAN single point with band energies (8 atoms, 240 k-points, bands at 90 k-points): 16 s on 4 vCPUs (AMD EPYC).", "r²SCAN single point with band energies, 11 runs (8 atoms, 240 k-points): from 7 s (bands at 210 k-points) to 24 s (bands at 1,184 k-points) on 16 vCPUs (AMD EPYC), summing to 2.7 min.", "BoltzTraP2, band interpolation and Boltzmann transport, 4 runs (8 atoms): from 15 s (7 bands, 90 irreducible k-points) to 29 s (9 bands, 516 irreducible k-points) on 4 vCPUs (AMD EPYC), summing to 83 s.", "BoltzTraP2, band interpolation and Boltzmann transport (8 atoms, 9 bands, 3,552 irreducible k-points): 58 s on 32 vCPUs (Intel Xeon).", "Together these used 81 vCPU-minutes."]}}